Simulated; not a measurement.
{"formula": "HoHg2", "space_group": "P6/mmm", "property": "orbital make-up of the electronic states", "method": {"name": "r²SCAN, with Löwdin's projections of the states", "program": "our DFT code", "known_error": "In our tests on 61 crystals, our DFT code and VASP agreed within 0.05 eV on a centre and 1 point on a share nine times in ten, but another choice of orbitals often changes a share by 10 to 60% of itself, and typically moves a centre by 0.1 eV, or by 0.3 for an early metal's d and 0.7 for a metal's p."}, "notes": ["Our DFT code projects the states on free atoms' orbitals, made orthogonal by Löwdin's method, and our own script averages over energy, so counts and shares are approximate.", "A shell's centre is the mean energy of the middle 80% of its filled states, over all its element's atoms, and its marks are the means around their 10% and 90% points. Its count includes its share of the bonds, so a formally empty shell has one too.", "Energies are from the Fermi level, and states are counted down to −17 eV. A shell may have gaps between its marks, so its centre is a mean and needn't be a level. Weight in a distant band can pull a mark far out, and the centre too.", "Densities of states are of both spins, and are converged to about 5%, except beside narrow peaks and in dips. Those at the Fermi level are averaged over about 0.1 eV, so beside a steep edge they take in its tail.", "The rest of the states lies in shells that aren't named, such as most elements' outer s, or in no orbital, as between the atoms. Most metals' empty p shells aren't projected on, so their neighbours' counts and shares take in part of that weight.", "The d shell of Ho is wide enough to take in part of the neighbours' states, so its weight in the filled states and at the Fermi level can be too high.", "These states are calculated without spin–orbit coupling, which would split Hg 5d.", "The remaining notes are on the crystal's structure and ground state.", "Ho is calculated as trivalent, with its 4f electrons held in the core, so their moment and levels are left out. Its PAW file is pslibrary's, regenerated with an added f projector that was set by agreement with VASP.", "The ground state's values with spin–orbit coupling are our DFT code's without it, plus the changes that VASP finds in r²SCAN, since our DFT code can't add it with our PAW files that hold 4f electrons in the core."], "caution": "The crystal's structure or ground state is in some doubt; see the notes after the results.", "values": {"filled_shells": {"Ho 5d": {"electrons_per_atom": 2.5, "centre_eV": -2.36, "lower_mark_eV": -7.3, "upper_mark_eV": -0.3}, "Hg 5d": {"electrons_per_atom": 9.9, "centre_eV": -7.93, "lower_mark_eV": -8.9, "upper_mark_eV": -6.9}}, "states_at_the_fermi_level_per_eV_per_atom": 0.5, "mean_states_per_eV_per_atom_in_ranges_from_the_fermi_level": {"−1.5 to 0 eV": 0.52, "−0.3 to 0 eV": 0.46, "0 to 0.3 eV": 0.59, "0 to 1.5 eV": 0.49}, "shares_at_the_fermi_level_percent": {"Ho 5d": 67, "Hg 5d": 3, "the rest": 30}, "states_at_the_fermi_level_per_eV_per_atom_of_its_element": {"Ho 5d": 1.01, "Hg 5d": 0.025}}, "structure": {"cell": {"a": 4.852, "c": 3.437}, "sites": [["Ho", "1a", 0, 0, 0], ["Hg", "2d", "1/3", "2/3", 0.5]], "relaxed_in": "r²SCAN", "starting_structure": "a measured one from the Crystallography Open Database"}, "ground_state": {"method": "r²SCAN", "program": "our DFT code", "energy_above_hull_meV_per_atom": 17, "magnetic_order_without_4f_moments": "ferromagnetic"}, "notes_on_the_results": {"notes": ["Within 1.5 eV of the Fermi level the density of states, per eV and atom and averaged over about 0.1 eV, is highest (0.68) at −1.35 eV. It stays above half of that from −1.68 to +1.48 eV, which reaches beyond those 1.5 eV. Within 1.5 eV of the Fermi level it is lowest (0.32) at the upper end of that range.", "The remaining notes are on the crystal's structure and ground state.", "Learned potentials relaxed some other structures of this formula and put them higher, and DFT didn't calculate them, so one may still be lower.", "DFT often gives a metal weak moments, outside its 4f shells, that the real one lacks, so this one's may not be real."]}, "run_times": {"this_property": ["Our DFT code, r²SCAN single point with density of states, 2 runs (3 atoms, 4,864-point k-mesh for the density of states, spin-polarised): 33 s (810 k-points) and 39 s (2,704 k-points) on 4 vCPUs (AMD EPYC)."]}}